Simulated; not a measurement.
{"formula": "Cs6ICl5", "space_group": "C2/m", "property": "band gap", "method": {"name": "HSE06, without phonons or spin–orbit coupling, but for the values that name the coupling", "program": "dft"}, "notes": ["The change that spin–orbit coupling makes to the gap is from HSE06 made self-consistent with it."], "structure": {"cell": {"a": 8.64, "b": 14.961, "c": 8.636, "beta": 109.65}, "sites": [["Cs", "4i", 0.2666, 0, 0.7419], ["Cs", "8j", 0.236, 0.3235, 0.7396], ["I", "2a", 0, 0, 0], ["Cl", "2d", 0, 0.5, 0.5], ["Cl", "4g", 0, 0.3315, 0], ["Cl", "4h", 0, 0.1595, 0.5]], "relaxed_in": "r²SCAN+rVV10", "starting_structure": "a calculated one from the Alexandria database"}, "values": {"band_gap_eV": 5.42, "gap_type": "direct", "valence_top_at": "Γ", "conduction_bottom_at": "Γ", "least_direct_gap_eV": 5.42, "band_gap_with_spin_orbit_eV": 5.16, "least_direct_gap_with_spin_orbit_eV": 5.16}, "ground_state": {"method": "r²SCAN+rVV10", "program": "dft", "energy_above_hull_meV_per_atom": 51, "band_gap_eV": 4.78, "band_gap_with_spin_orbit_eV": 4.55, "magnetic_order": "none"}, "notes_on_the_results": {"on_the_method": {"known_error": "In our tests on ten ionic halides to which it gave 4 to 6 eV, HSE06 was 1.1 to 2.6 eV narrower than the measured band gap."}}, "run_times": {"this_property": ["HSE06 single point with band energies (12 atoms, 18 k-points, bands at 7 k-points): 28 s on 16 vCPUs (Intel Xeon).", "HSE06 single point (12 atoms, 8 k-points): 11 s on 16 vCPUs (Intel Xeon).", "HSE06+SOC single point (12 atoms, 8 k-points): 84 s on 16 vCPUs (Intel Xeon).", "Together these used 33 vCPU-minutes."]}}